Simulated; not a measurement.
{"formula": "MgNi2AsO6", "space_group": "P1", "property": "band gap", "method": {"name": "HSE06, without phonons or spin–orbit coupling", "program": "dft", "known_error": "In our tests on 44 magnetic insulators of 3d metals, HSE06 missed the measured gap, mostly an edge of absorption, by 0.7 eV on average, and was usually too wide."}, "notes": ["Whether the gap is direct is judged in the zone of the magnetic cell, which is twice as large as the crystal's primitive cell and folds its bands.", "The remaining notes are on the crystal's structure and ground state.", "r²SCAN+U can choose the wrong magnetic order, or give one to a crystal that really has none."], "structure": {"cell": {"a": 4.877, "b": 4.923, "c": 5.313, "alpha": 62.86, "beta": 89.86, "gamma": 61.36}, "sites": [["Mg", "1a", 0, 0, 0], ["Ni", "1a", 0.2855, 0.4315, 0.8617], ["Ni", "1a", 0.7953, 0.4058, 0.3982], ["As", "1a", 0.4813, 0.0283, 0.4575], ["O", "1a", 0.0995, 0.4917, 0.203], ["O", "1a", 0.2298, 0.9185, 0.6738], ["O", "1a", 0.4013, 0.9211, 0.191], ["O", "1a", 0.5911, 0.1984, 0.6601], ["O", "1a", 0.6886, 0.2201, 0.1991], ["O", "1a", 0.8517, 0.5664, 0.6527]], "relaxed_in": "r²SCAN+U (U = 2.4 eV on Ni)", "starting_structure": "a calculated one from the Alexandria database"}, "values": {"band_gap_eV": 2.21, "gap_type": "indirect", "least_direct_gap_eV": 2.24, "sizes_of_the_largest_moments_within_atomic_spheres_μB": {"Ni": 1.68}}, "ground_state": {"method": "r²SCAN+U", "program": "dft", "energy_above_hull_meV_per_atom": 47, "band_gap_eV": 0.8, "magnetic_order": "antiferromagnetic"}, "run_times": {"this_property": ["HSE06 single point with band energies (20 atoms, 40 k-points, bands at 6 k-points, spin-polarised): 92 s on 16 vCPUs (AMD EPYC)."]}}